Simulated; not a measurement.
{"formula": "Ag2CuFeO4", "space_group": "P2/m", "property": "refractive index and optical absorption", "method": {"name": "r²SCAN+U by independent particles, moved to HSE06's gap, without excitons, local fields, phonons or spin–orbit coupling", "program": "dft", "known_error": "We have no test on magnets, and in our tests on 54 other crystals with direct gaps over 1.2 eV, it missed the refractive index measured below the gap by 3% on average."}, "notes": ["HSE06 can hold up moments and open a false gap in a compound that is really a metal, as many with one d electron or a mixed valence are.", "The onsets share the error of HSE06's gap. In our tests on 44 magnetic insulators of 3d metals, HSE06 missed the measured gap, mostly an edge of absorption, by 0.7 eV on average, and was usually too wide.", "The remaining notes are on the crystal's structure and ground state.", "r²SCAN binds monovalent Cu in oxides too weakly against divalent Cu and the metal, by about 0.1 eV for each Cu atom in our test against measurement. So it makes Cu₂O unstable against CuO and Cu, though the real one is stable.", "r²SCAN+U can choose the wrong magnetic order, or give one to a crystal that really has none."], "caution": "Some of these results are doubtful; see the notes after them.", "structure": {"cell": {"a": 5.185, "b": 3.009, "c": 6.427, "beta": 105.42}, "sites": [["Ag", "1a", 0, 0, 0], ["Ag", "1e", 0.5, 0.5, 0], ["Cu", "1f", 0, 0.5, 0.5], ["Fe", "1g", 0.5, 0, 0.5], ["O", "2m", 0.1076, 0, 0.335], ["O", "2n", 0.3858, 0.5, 0.6654]], "relaxed_in": "r²SCAN+U (U = 2.5 eV on Fe)", "starting_structure": "a calculated one, made by putting other elements into a structure from the Materials Project or the Crystallography Open Database and relaxing it with the learned potential PET-OMat"}, "values": {"refractive_index_at_long_wavelengths": 3.02, "electronic_permittivity": 9.12, "refractive_index_at_589_nm": 3.36, "refractive_index_at_589_nm_by_polarisation": {"at 39° from a": 3.52, "at 33° from c": 3.17, "at 36° from b": 3.45}, "birefringence_at_long_wavelengths": 0.247, "birefringence_at_589_nm": 0.353, "abbe_number": null, "onset_of_direct_absorption_at_1_per_μm_eV": 1.42, "onset_above_band_gap_eV": 0.1, "onset_of_direct_absorption_at_10_per_μm_eV": 1.68, "direct_absorption_at_589_nm_per_μm": 38, "efficiency_of_an_ideal_solar_cell_0.5_μm_thick_by_direct_absorption_percent": 29.6}, "ground_state": {"method": "r²SCAN+U", "program": "dft", "energy_above_hull_meV_per_atom": 8, "magnetic_order": "antiferromagnetic"}, "notes_on_the_results": {"notes": ["Every transition is moved up by 0.91 eV, which makes the least direct gap 1.39 eV, as in HSE06. The band gap in HSE06 is 1.31 eV, and without phonons nothing is absorbed between the two.", "The transition across r²SCAN+U's least direct gap is forbidden or nearly so: its Kane energy 2|p|²/m is under 0.01 eV. No transition at that point up to 3.0 eV higher has a mean Kane energy of 1 eV.", "Some polarisation reaches 1 per μm at 1.39 eV, and at 1.59 eV all of them do, a spread of 0.20 eV. The first polarisation lies at 41° from b and the last at 51° from a, 80° apart.", "Up to 8 eV, the mean ε₂, smoothed, has peaks of 10 at 2.1 eV, 6.0 at 3.6 eV and 9.1 at 5.4 eV.", "Light of 589 nm lies above the direct gap, so the index there is the real part of a complex one, which we haven't tested and which can change fast with the wavelength. The mean index doesn't rise from 656 nm to 486, where it is 3.65 and 2.51, so it has no Abbe number.", "Sunlight (AM1.5G) offers 35.6 mA/cm² above the band gap of 1.31 eV, of which a film 500 nm thick on a mirror, with no reflection at its front, absorbs 31.7 by direct transitions. With only the radiative loss of a perfect absorber with that gap, a film's efficiency would be 29.6%. That is as uncertain as the absorption near the edge.", "The shift exceeds the gap that it corrects, so the strength of the absorption near the edge is uncertain. Where that absorption is strong, the index is uncertain too, even at long wavelengths. In a magnet one shift for all transitions is crude, and those within an ion's own shell, which colour many such crystals, are missing. Its magnetic order, with its orbitals, has less symmetry than the given structure, and so adds to any difference between polarisations. Domains, or warmth, would average that part out.", "The remaining notes are on the crystal's structure and ground state.", "In its magnetic order, a distortion shifts atoms by up to 0.01 Å, which is averaged out in the structure that is given.", "The crystal has moments on Cu, which has no U, and in our tests on such compounds the gap in r²SCAN+U was typically a third of HSE06's."]}, "run_times": {"this_property": ["HSE06 single point with band energies (32 atoms, 18 k-points, bands at 10 k-points, spin-polarised): 76 s on 32 vCPUs (AMD EPYC).", "r²SCAN+U single point with independent-particle optics (32 atoms, 256 k-points, 107 empty bands, spin-polarised): 3.3 h on 32 vCPUs (AMD EPYC).", "r²SCAN+U single point with independent-particle optics (32 atoms, 256 k-points, 1 k-point for the optics, 57 empty bands, spin-polarised): 8.2 min on 16 vCPUs (AMD EPYC).", "Together these used 107 vCPU-hours."]}}